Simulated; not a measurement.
{"formula": "Ba2Au4Sn3Bi", "space_group": "P-4m2", "property": "Mössbauer parameters", "of": {"nucleus": "119Sn"}, "method": {"name": "r²SCAN", "program": "dft", "known_error": "In our tests its isomer shifts missed 27 measured ones by 0.12 mm/s on average, and its splittings were typically a quarter off, and too large for tin(II)."}, "notes": ["The parameters are for atoms at rest. Velocities are for the γ ray of 23.87 keV. The splitting has the sign of eQVzz, for the excited level's tabulated quadrupole moment Q of −132 mb (Stone, IAEA, INDC(NDS)-0833, 2021). A site's number counts its element's sites in the structure's order.", "The isomer shift is against CaSnO₃ or SnO₂, from the density at the nucleus by a straight line that is fitted to the measured shifts of 27 sites. How well it ranks similar crystals hasn't been tested.", "Spin–orbit coupling is left out, which can move the gradients at and beside Au, Sn and Bi. In our tests it moved some heavy elements' by next to nothing, and Bi's in Bi₂Se₃ by over half.", "Where the asymmetry is near 1, the signs and Vzz's axis say little."], "values": {"sites": {"Sn1": {"isomer_shift_mm_per_s": 2.42, "quadrupole_splitting_mm_per_s": 1.06, "Vzz_1e21_V_per_m2": -12.8, "asymmetry": 0, "Vzz_axis": "along c"}, "Sn2": {"isomer_shift_mm_per_s": 1.94, "quadrupole_splitting_mm_per_s": 0.12, "Vzz_1e21_V_per_m2": -1.35, "asymmetry": 0.84, "Vzz_axis": "at right angles to c"}}, "mean_isomer_shift_mm_per_s": 2.1}, "structure": {"cell": {"a": 4.898, "c": 11.276}, "sites": [["Ba", "2g", 0, 0.5, 0.239], ["Au", "1a", 0, 0, 0], ["Au", "1b", 0.5, 0.5, 0], ["Au", "2g", 0, 0.5, 0.6386], ["Sn", "1c", 0.5, 0.5, 0.5], ["Sn", "2g", 0, 0.5, 0.8796], ["Bi", "1d", 0, 0, 0.5]], "relaxed_in": "r²SCAN", "starting_structure": "a calculated one from the Alexandria database"}, "ground_state": {"method": "r²SCAN", "program": "dft", "energy_above_hull_meV_per_atom": 12, "magnetic_order": "none"}, "notes_on_the_results": {"notes": ["At Sn2, a coarser mesh of k-points changes the quadrupole splitting by 0.03 mm/s.", "By Löwdin's projections, Sn1's valence shell holds 1.63 s and 2.74 p electrons, of which the p orbital along the axis of Vzz holds 1.05 electrons, and the two across it 0.85 each on average; Sn2's valence shell holds 1.51 s and 2.99 p electrons, of which the p orbital along the axis of Vzz holds 1.01 electrons, and the two across it 0.99 each on average. These counts move charge from anions to cations, so they compare only between sites with like neighbours, and to about 0.03 electron. In our tests an imbalance of under 0.2 electron followed the gradient poorly. In a few test crystals an s electron was worth about +3.6 mm/s of shift, and a p electron −0.4."]}, "run_times": {"this_property": ["r²SCAN single point with electric field gradients (10 atoms, 1,440 k-points): 32 s on 16 vCPUs (AMD EPYC).", "r²SCAN single point with electric field gradients (10 atoms, 648 k-points): 57 s on 4 vCPUs (AMD EPYC).", "r²SCAN single point (10 atoms, 294 k-points): 44 s on 4 vCPUs (AMD EPYC).", "Together these used 15 vCPU-minutes."]}}